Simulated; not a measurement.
{"formula": "CaMnF5", "space_group": "C2/c", "property": "magnetic ordering temperature, exchange couplings and magnons", "method": {"name": "r²SCAN+U (U = 1.7 eV on Mn) fit to collinear orders' energies, with a classical Monte Carlo", "program": "The DFT code and UppASD 6.0.2", "known_error": "On oxides and fluorides with a U it was mostly too low, and came within a quarter of the measured ordering temperature for 7 of 9 in our first test but only 1 of 11 in a second, where it gave 0.1 to 2 times the measured one, and it was far too high for a ferromagnetic iodide."}, "notes": ["The couplings are from the energies of collinear orders, with the relaxed crystal held. 15 runs were made, in cells of up to 56 atoms. The k-meshes have 12 to 24 points.", "The magnons are from linear spin-wave theory without anisotropy.", "The Curie–Weiss temperature is much rougher than an ordering temperature, and can have the wrong sign where couplings compete.", "A coupling's neighbours are the number of such pairs that an atom of its first site has, on average.", "With the same couplings, quantum spins S would have mean-field and Curie–Weiss temperatures (S + 1)/S times as large as these classical ones.", "With a U the couplings and magnons may still be too strong. Classical spins order too low, which can hide that in the temperature.", "The remaining notes are on the crystal's structure and ground state.", "In our tests on five chlorides and bromides, the gap in r²SCAN with a U was up to 1.5 eV too narrow. We have tested no fluoride, whose gap may be several eV too narrow.", "r²SCAN+U can choose the wrong magnetic order, or give one to a crystal that really has none."], "caution": "Some of these results are doubtful; see the notes after them.", "structure": {"cell": {"a": 9.008, "b": 6.377, "c": 7.876, "beta": 116.19}, "sites": [["Ca", "4e", 0, 0.4552, 0.25], ["Mn", "4a", 0, 0, 0], ["F", "4e", 0, 0.0946, 0.25], ["F", "8f", 0.0103, 0.2971, 0.9681], ["F", "8f", 0.2253, 0.0161, 0.6167]], "relaxed_in": "r²SCAN+U (U = 1.7 eV on Mn)", "starting_structure": "a measured one from the Crystallography Open Database"}, "values": {"neel_temperature_K": 13, "mean_field_temperature_K": 84, "curie_weiss_temperature_K": -82, "model_keeps_the_order": true, "magnon_bandwidth_meV": 11, "fastest_magnon_speed_km_per_s": 6.4, "slowest_magnon_speed_km_per_s": 0.31, "mean_spins_with_what_they_induce_μB": {"Mn": 4.0}, "chief_couplings": [{"pair": "Mn–Mn", "distance_Å": 3.94, "neighbours": 2, "spins": "opposed", "J_meV": -10.7}, {"pair": "Mn–Mn", "distance_Å": 5.52, "neighbours": 2, "spins": "opposed", "J_meV": -0.02}, {"pair": "Mn–Mn", "distance_Å": 6.38, "neighbours": 2, "spins": "parallel", "J_meV": 0.15}]}, "ground_state": {"method": "r²SCAN+U", "program": "dft", "energy_above_hull_meV_per_atom": 0, "magnetic_order": "antiferromagnetic"}, "notes_on_the_results": {"notes": ["They are fitted to E = −Σ J e·e over pairs of unit vectors, so a positive J favours parallel spins. There are 7 couplings, out to 7.8 Å, which take in those of longer bonds. Of the couplings, 4 are too small to tell from none, and taken as none. The fit misses the energies by 0.03 meV per spin, where those energies span 22 meV per spin.", "All of one atom's couplings add up to: Mn +21.8 meV. In such a sum each counts as positive where it favours this order. In the model, parallel spins lie 21 meV per spin above this order, with the structure held.", "In the model this order is stable against every small turn, so no spiral, canting or other order lies lower.", "In one direction its order has next to no stiffness, since its layers or chains are hardly coupled or since couplings cancel, and a lone layer or chain of such spins never quite orders. So the Monte Carlo's figure is only an estimate: the temperature at which the order spreads across the finite sample that was simulated, or across one of its layers. Whether and where the real crystal orders would depend on its anisotropy and on quantum fluctuations, which are left out.", "The remaining notes are on the crystal's structure and ground state.", "The crystal's relaxation began in space group P2/c with 28 atoms in the primitive cell, and ended within 0.03 Å of the higher symmetry of space group C2/c."]}, "run_times": {"this_property": ["r²SCAN+U single point, 15 runs (spin-polarised): from 10 s (28 atoms, 24 k-points) to 28 s (56 atoms, 12 k-points) on 16 vCPUs (AMD EPYC), summing to 5.0 min.", "UppASD, classical Heisenberg Monte Carlo temperature scan with the model's ground state and spin waves (4 spins and 12 couplings per cell, supercells of some thousands of spins): 33 s on 16 vCPUs (AMD EPYC).", "Together these used 89 vCPU-minutes."]}}